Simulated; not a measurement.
{"title": "NH₃ breaking the Si–O back bond of (*O)₃SiF, on α-cristobalite SiO₂(101) with 4.9 single silanols per nm²", "sort": "cleavage of a back bond", "process": "chemical etching, by neutral molecules or atoms in a vacuum, with no ions, light or solvent", "equation": "(*O)₃SiF + NH₃(g) → (*O)₂SiF(NH₂) + *OH", "notation": "A star marks an atom that is bound to the rest of the solid, a dot a dangling bond, and (g) one molecule or atom in the gas.", "surface": "α-cristobalite SiO₂(101) with 4.9 single silanols per nm². On the reacting Si atom, F took the place of OH.", "molecules": ["NH₃, ammonia"], "series": [{"series": "A molecule breaks one of a surface atom's bonds (the proton's relay: none; the surface: α-cristobalite SiO₂(101) with 4.9 single silanols per nm²; the site: 1; the bond: to *O (a back bond); the atom's end groups: F; the atom's bonds to the solid: 3)", "what_changes": "the etchant", "here": "NH₃"}, {"series": "A molecule breaks one of a surface atom's bonds (the etchant: NH₃; the proton's relay: none; the atom's end groups: F; the atom's bonds to the solid: 3; the kind of bond: one to the solid)", "what_changes": "the surface and its site", "here": "α-cristobalite SiO₂(101) with 4.9 single silanols per nm²; site 1; (*O)₃SiF; bond to *O (a back bond)"}, {"series": "A molecule breaks one of a surface atom's bonds (the etchant: NH₃; the proton's relay: none; the surface: α-cristobalite SiO₂(101) with 4.9 single silanols per nm²; the site: 1; the atom's end groups at first: F; the kind of bond: one to the solid; the earlier steps' gas: HF)", "what_changes": "the number of earlier steps on that atom", "here": "0, (*O)₃SiF, bond to *O (a back bond)"}], "method": {"slab": "The slab was cut from the bulk crystal, with two sheets of tetrahedra. Its lowest layers are held at the bulk's places, and their cut bonds are capped with H. Its top was annealed with the learned potential PET-MAD-S 1.6, and r²SCAN+rVV10 then chose among several forms. For this record DFT relaxed all but the 40 held atoms of the slab's 111 (Si₃₂H₁₅O₆₃F), in a periodic cell of 12.86 by 12.86 Å at 99° (1.63 nm²) that is 25 Å high. The cell's sides and the held atoms' places were set beforehand, with our DFT code, another plane-wave PAW code.", "dft": "Plane-wave PAW DFT in VASP 6.6.1, with a cutoff of 500 eV, the Γ point alone, Gaussian smearing of 0.01 eV and a dipole correction. Each gas is one molecule in a box, at the same cutoff. The PAW datasets are VASP's F_GW_new, H_GW, N_GW_new, O_GW_new and Si, whose projectors are applied in real space on slabs. Structures were converged on r²SCAN+rVV10's own forces, to 0.03 eV/Å unless a doubt says otherwise, by our optimiser, in which a learned potential only chooses the next point. Each energy is then a single point from a fresh start, with its total moment held at a whole number. Where a closed shell on a slab had orbitals that polarise easily, or a narrow gap, a start with opposed moments was tried too, and a triplet if that won, if the gap was narrow or, in r²SCAN+rVV10, if one atom had filled and empty levels close together. A molecule with a small gap was tried at other total moments. Other methods began from r²SCAN+rVV10's moments, and on a slab kept an open shell's total. The lowest state is given, and that search can miss a lower one. The values in HSE06-D3(BJ), rev-vdW-DF2 and RPBE are such single points on r²SCAN+rVV10's structures, and not those methods' own minima or saddles. RPBE has no dispersion term, so can put a state that dispersion binds, as it does a large adsorbed molecule, far too high. Short launches in RPBE start each run, seed its spins, and print the charges of r²SCAN+rVV10's orbitals, which they then hold still. Their energies and forces, of which VASP can warn, aren't used. HSE06's exact exchange is on VASP's coarser grid (PRECFOCK = Fast), which by an estimate puts about 1% of such cases off by 0.02 to 0.05 eV, or over 10% of a small value.", "search": "Paths were searched with the potential PET-MAD (PET-MAD-S 1.6, learned from r²SCAN without spin), with D3(BJ) added. From 3 choices of reacting atoms it relaxed 179 poses with the bonds half made, tried to climb from 26 of them to saddles, and drove the bonds from 16 other starts, and found 42 paths, repeats included. 6 of the lowest paths were then tried in DFT. The record gives one that runs downhill from the gas if there is one, and otherwise the lowest, preferring those without side reactions. Each saddle has a negative curvature in DFT, and was followed down on both sides. A lower path, or another reaction altogether, may exist. Any barrier between the gas and the path's start wasn't searched for in DFT. Beside those counts, a second search from 38 new starts, with another learned potential, offered DFT two further paths. The path that is given came from it. The lowest product was also sought by a second search, from new starts.", "clusters": "A value “on a cluster” is the slab's in HSE06-D3(BJ), plus the named method's less HSE06-D3(BJ)'s on H8FNO3Si2, which is cut from each structure around the reacting atoms, with H on its 5 cut bonds. A gas is its own cluster. Those runs are PySCF's, all-electron and scalar-relativistic (X2C), with density fitting and no counterpoise correction. The functionals are in x2c-TZVPPall with added diffuse functions, and the VV10 and rVV10 terms are evaluated on densities that were converged without them. CCSD(T) is on restricted Hartree–Fock orbitals in x2c-TZVPPall, with a frozen core, and without the empty natural orbitals that MP2 and HSE06 hardly fill. MP2 adds those orbitals and the step to x2c-QZVPPall with diffuse functions, without extrapolating. Whatever the cluster leaves out, such as most of a molecule's binding by dispersion, stays the hybrid's. As a test of the cut, the change from r²SCAN+rVV10 to HSE06-D3(BJ) in the barrier differs by 0.01 eV between cluster and slab, or 1% of that value. In six steps of deposition, ωB97M-V's values on a cluster lay a mean 0.07 eV (6%) from its values on the whole slab in our DFT code, mostly binding more, and 0.19 eV (25%) for one adsorption.", "zero_point_terms": "They are harmonic, from the vibrations of 10 atoms at and around the reacting bonds, with all the others held. DFT's are from central differences of 0.03 Å, which soften the turning of an X–H, so that a free H₂'s or HF's reads up to about 200i cm⁻¹. "}, "known_errors": ["Where 17 saddles from the same search were set against experiments, mostly for small molecules on silicon and metals, r²SCAN+rVV10's energy from the gas was off by 0.38 eV on average (70% of their mean size), and too low in 16. Against seven measured activation energies of eliminations from silanes, halodisilanes and germanes in the gas, r²SCAN+rVV10 with zero-point terms was off by 0.18 eV on average (8%), and missed our mark on the changes between like reactions (0.28 eV off, or about 100% of their mean size). On those molecules ωB97M-V (7%) and CCSD(T) (5%) met our marks. The highest step of one atom's removal didn't predict the measured activation energies of eight whole etches of Si and SiO₂, and missed our mark. Three of those, all by halogens or their atoms, had a stage for which no path to a stable product was found, and the other five were off by 0.8 eV on average (about 80%). These checks, and any counts of repeated searches, are from calculations in our DFT code, another code. The quickest 26 of 28 steps that were searched afresh in both codes had the same sort of outcome, though in one a search found only a part of the path. Their r²SCAN+rVV10 barriers and other energies differed by a mean 0.018 eV (under 2%), and by at most 0.05 eV but for two reaction energies (0.13 and 0.28 eV), whose searches probably found different products. The other 2 weren't compared.", "In a random 44 steps with a whole barrier, a harder search from another seed moved that by a mean 0.04 eV (3%), and lowered no highest saddle by over 0.05 eV, but in two it found only a barrier 0.3 or 0.5 eV (5 or 48%) higher. Of eight with a partial or stray path, it lowered one by 1.05 eV (75% of those barriers' mean). Of 11 with no barrier, it gave a saddle in one. ", "Energies are electronic ones, extrapolated to no smearing, with no zero-point, thermal or entropy terms and no spin–orbit coupling. They hold for this slab and coverage, and the slab's size wasn't varied for this case."], "doubts": ["Some of these results are doubtful; see the notes after them."], "reacting_bonds": {"mechanism_searched": "The reacting Si atom gains NH₂, and the O atom from which it parts gains H.", "site_and_mechanism": "directly", "bonds_to_form": ["Si81–N112", "O57–H113"], "bonds_to_break": ["N112–H113", "Si81–O57"]}, "outcome": "Two saddles were found on the path.", "values": [{"quantity": "barrier", "definition": "The energy of saddle 2 less that of the adsorbed complex. It's the path's largest rise from a minimum to a later saddle. The path itself starts 0.66 eV above the latter, and no barrier between those two was calculated.", "eV": {"r²SCAN+rVV10": 1.78, "CCSD(T) on a cluster": 2.0, "HSE06-D3(BJ)": 1.83, "rev-vdW-DF2": 1.69, "RPBE": 1.92, "ωB97M-V on a cluster": 1.88}, "agreement": "The slab's 3 methods with dispersion span 0.14 eV, or 8% of r²SCAN+rVV10's value.", "zero_point_term_to_add_eV": {"r²SCAN+rVV10": -0.04}}, {"quantity": "saddle's energy from the gas", "definition": "The energy of saddle 2 less that of the reactants apart. It's negative where the saddle lies below the gas's level.", "eV": {"r²SCAN+rVV10": 0.97, "CCSD(T) on a cluster": 1.22, "HSE06-D3(BJ)": 1.04, "rev-vdW-DF2": 0.9, "RPBE": 1.45, "ωB97M-V on a cluster": 1.1}, "agreement": "The slab's 3 methods with dispersion agree on the sign, and span 0.14 eV, or 14% of r²SCAN+rVV10's value. RPBE, without dispersion, has the same sign as r²SCAN+rVV10.", "zero_point_term_to_add_eV": {"r²SCAN+rVV10": 0.06}}, {"quantity": "reverse barrier", "definition": "The energy of saddle 2 less that of the path's end. It's the largest such rise on the way back from the path's end.", "eV": {"r²SCAN+rVV10": 0.72, "CCSD(T) on a cluster": 0.79, "HSE06-D3(BJ)": 0.73, "rev-vdW-DF2": 0.63, "RPBE": 0.73, "ωB97M-V on a cluster": 0.75}, "agreement": "The slab's 3 methods with dispersion span 0.10 eV, or 14% of r²SCAN+rVV10's value.", "zero_point_term_to_add_eV": {"r²SCAN+rVV10": -0.01}}, {"quantity": "adsorption energy", "definition": "The energy of the adsorbed complex less that of the reactants apart. It's negative where the gas binds, before it reacts. Only places near the reacting sites were searched.", "eV": {"r²SCAN+rVV10": -0.81, "CCSD(T) on a cluster": -0.78, "HSE06-D3(BJ)": -0.79, "rev-vdW-DF2": -0.79, "RPBE": -0.47, "ωB97M-V on a cluster": -0.78}, "agreement": "The slab's 3 methods with dispersion agree on the sign, and span 0.02 eV, or 2% of r²SCAN+rVV10's value. RPBE, without dispersion, has the same sign as r²SCAN+rVV10.", "zero_point_term_to_add_eV": {"r²SCAN+rVV10": 0.1}}, {"quantity": "reaction energy", "definition": "The energy of the path's end less that of the reactants apart. It's negative where the step releases energy. The product is the minimum in which this path ends, and may not be the lowest.", "eV": {"r²SCAN+rVV10": 0.25, "CCSD(T) on a cluster": 0.44, "HSE06-D3(BJ)": 0.31, "rev-vdW-DF2": 0.27, "RPBE": 0.72, "ωB97M-V on a cluster": 0.34}, "agreement": "The slab's 3 methods with dispersion agree on the sign, and span 0.06 eV, or 24% of r²SCAN+rVV10's value. RPBE, without dispersion, has the same sign as r²SCAN+rVV10.", "zero_point_term_to_add_eV": {"r²SCAN+rVV10": 0.07}}, {"quantity": "reaction energy to the lowest product found", "definition": "The same equation's energy, to the lowest product of a separate search over sites and conformers, which a learned potential proposed and DFT relaxed. No path to that product was calculated. This case's series take this value. Its route or site: directly. In it O57 is bonded to H113 and Si53; Si81 is bonded to F111, O78, O85 and N112; N112 is bonded to H115, H114 and Si81; H113 is bonded to O57.", "eV": {"r²SCAN+rVV10": 0.16, "HSE06-D3(BJ)": 0.22, "rev-vdW-DF2": 0.16, "RPBE": 0.69}, "agreement": "The slab's 3 methods with dispersion agree on the sign, and span 0.06 eV, or 38% of r²SCAN+rVV10's value. RPBE, without dispersion, has the same sign as r²SCAN+rVV10."}], "rate_constants": {"about": "log₁₀ of rates in s⁻¹ over one saddle at one site, by harmonic transition-state theory. Each takes its method's energies, and r²SCAN+rVV10's quantum vibrations of the atoms that the zero-point terms cover, with those under 50 cm⁻¹ raised to that. The spread is that of the methods with dispersion. It isn't the whole error, since tunnelling, other paths, anharmonic motion and the other atoms' entropy are left out. None is given where a barrier is too low for the theory, or from a molecule that the method binds by under 3kT. They haven't been checked against measurements, and aren't rates of growth or etching.", "tables": [{"of": "From the gas over saddle 2. It's for a free site and an ideal gas at 1 Torr, and holds while adsorbed molecules mostly desorb again. None is given where they would mostly fill the site.", "rates": [{"celsius": 250, "log10_per_second": {"r²SCAN+rVV10": -7.8, "CCSD(T) on a cluster": -10.2, "HSE06-D3(BJ)": -8.5, "rev-vdW-DF2": -7.1, "RPBE": -12.4, "ωB97M-V on a cluster": -9.0}, "spread_in_decades": 3.1}, {"celsius": 600, "log10_per_second": {"r²SCAN+rVV10": -3.8, "CCSD(T) on a cluster": -5.2, "HSE06-D3(BJ)": -4.2, "rev-vdW-DF2": -3.4, "RPBE": -6.6, "ωB97M-V on a cluster": -4.5}, "spread_in_decades": 1.8}]}, {"of": "From the adsorbed complex over saddle 2. The molecule can desorb instead, so this doesn't rank gases by how readily they react.", "rates": [{"celsius": 25, "log10_per_second": {"r²SCAN+rVV10": -17.4, "CCSD(T) on a cluster": -21.1, "HSE06-D3(BJ)": -18.1, "rev-vdW-DF2": -15.9, "RPBE": -19.7, "ωB97M-V on a cluster": -19.1}, "spread_in_decades": 5.2}, {"celsius": 250, "log10_per_second": {"r²SCAN+rVV10": -4.9, "CCSD(T) on a cluster": -7.0, "HSE06-D3(BJ)": -5.3, "rev-vdW-DF2": -4.0, "RPBE": -6.1, "ωB97M-V on a cluster": -5.8}, "spread_in_decades": 3.0}, {"celsius": 600, "log10_per_second": {"r²SCAN+rVV10": 1.8, "CCSD(T) on a cluster": 0.5, "HSE06-D3(BJ)": 1.6, "rev-vdW-DF2": 2.3, "RPBE": 1.0, "ωB97M-V on a cluster": 1.2}, "spread_in_decades": 1.8}]}, {"of": "Backwards from the path's end over saddle 2.", "rates": [{"celsius": 25, "log10_per_second": {"r²SCAN+rVV10": 0.4, "CCSD(T) on a cluster": -0.7, "HSE06-D3(BJ)": 0.2, "rev-vdW-DF2": 2.0, "RPBE": 0.3, "ωB97M-V on a cluster": -0.1}, "spread_in_decades": 2.7}, {"celsius": 250, "log10_per_second": {"r²SCAN+rVV10": 5.6, "CCSD(T) on a cluster": 5.0, "HSE06-D3(BJ)": 5.5, "rev-vdW-DF2": 6.5, "RPBE": 5.5, "ωB97M-V on a cluster": 5.3}, "spread_in_decades": 1.5}, {"celsius": 600, "log10_per_second": {"r²SCAN+rVV10": 8.3, "CCSD(T) on a cluster": 7.9, "HSE06-D3(BJ)": 8.2, "rev-vdW-DF2": 8.8, "RPBE": 8.3, "ωB97M-V on a cluster": 8.1}, "spread_in_decades": 0.9}]}]}, "notes": ["Where two minima follow each other on the path, the saddle between them wasn't located. They can differ in conformation or in bonding."], "states": {"about": "All of these are r²SCAN+rVV10's, unless a key names another method. An atom's number is its place in the cell, and a bonded neighbour is any atom within about 1.3 times the sum of the covalent radii, which at a saddle can be a mere contact. Energies count from the surface before the step, with any arriving gas far away. An imaginary wavenumber is from DFT's curvature along a direction that the optimiser's model gave, so its size is roughly a lower limit. Stiff vibrations are the harmonic ones above 1300 cm⁻¹, of the atoms around the reacting bonds alone. A slab's gap and edges are those of the whole thin slab at its k-points, surface states and underside included, so they aren't the material's own. Where a molecule has no bound empty level, its LUMO is a state of its box. The dipole is the whole cell's, and is positive where its positive end is on top. Bader's charges are from VASP's smooth valence density, in basins that critic2 found, and in tests lay up to 0.23 e from those of our DFT code (about 6% of Si's, and 10% of H's). ", "in_order": [{"state": "the surface before the step", "is": "a minimum", "lengths_Å": {"Si81–O57": 1.61}, "bonded_neighbours_Å": {"O57": "Si81 1.61, Si53 1.62", "Si81": "F111 1.58, O85 1.61, O57 1.61, O78 1.61"}, "bader_charges_e": {"O57": -1.63, "Si81": 3.26}, "gap_eV": {"r²SCAN+rVV10": 6.68, "HSE06-D3(BJ)": 7.75}, "band_edges_from_the_vacuum_eV": {"r²SCAN+rVV10": {"highest_filled": -8.21, "lowest_empty": -1.53}, "HSE06-D3(BJ)": {"highest_filled": -9.15, "lowest_empty": -1.4}}, "dipole_e_Å": -0.08, "angles_deg": {"Si81–O57–Si53": 141}}, {"state": "the arriving gas", "is": "a molecule of NH₃", "lengths_Å": {"N112–H113": 1.01}, "stiff_vibrations_per_cm": [1663, 1665, 3449, 3570, 3574], "bonded_neighbours_Å": {"N112": "H114 1.01, H113 1.01, H115 1.01", "H113": "N112 1.01"}, "bader_charges_e": {"N112": -1.23, "H113": 0.41}, "homo_lumo_gap_eV": {"r²SCAN+rVV10": 6.21, "HSE06-D3(BJ)": 6.75}}, {"state": "the adsorbed complex", "is": "a minimum off the path, the lowest that was found with the gas whole, which may lie at another site", "energy_eV": -0.81, "lengths_Å": {"N112–H113": 1.02, "N112–H102": 1.62, "N112–O98": 2.65}, "stiff_vibrations_per_cm": [1643, 1667, 3418, 3529, 3572], "bonded_neighbours_Å": {"O98": "H102 1.03, Si74 1.61", "H102": "O98 1.03", "N112": "H115 1.01, H114 1.01, H113 1.02", "H113": "N112 1.02"}, "bader_charges_e": {"O98": -1.52, "H102": 0.66, "N112": -1.28, "H113": 0.47, "sum over the atoms from the gas": 0.09}, "gap_eV": {"r²SCAN+rVV10": 6.21, "HSE06-D3(BJ)": 7.15}, "dipole_e_Å": 0.18}, {"state": "the path's start", "is": "a minimum", "energy_eV": -0.15, "lengths_Å": {"Si81–N112": 5.28, "O57–H113": 4.75, "N112–H113": 1.02, "Si81–O57": 1.61}}, {"state": "saddle 1", "is": "a saddle", "energy_eV": 0.31, "lengths_Å": {"Si81–N112": 2.63, "O57–H113": 3.17, "N112–H113": 1.01, "Si81–O57": 1.62}, "angles_deg": {"H113–N112–Si81": 98, "O57–Si81–N112": 82, "N112–H113–O57": 65, "Si81–O57–H113": 67}, "stiff_vibrations_per_cm": [1621, 1668, 3466, 3581, 3589], "bonded_neighbours_Å": {"O57": "Si53 1.61, Si81 1.62", "Si81": "F111 1.59, O57 1.62, O78 1.62, O85 1.63", "N112": "H115 1.01, H113 1.01, H114 1.01", "H113": "N112 1.01"}, "bader_charges_e": {"O57": -1.63, "Si81": 3.25, "N112": -1.26, "H113": 0.43, "sum over the atoms from the gas": 0.04}, "gap_eV": {"r²SCAN+rVV10": 5.41, "HSE06-D3(BJ)": 6.31}, "dipole_e_Å": 0.15}, {"state": "intermediate 1", "is": "a minimum", "energy_eV": 0.04, "lengths_Å": {"Si81–N112": 1.98, "O57–H113": 2.85, "N112–H113": 1.02, "Si81–O57": 1.7}}, {"state": "intermediate 2", "is": "a minimum", "energy_eV": 0.02, "lengths_Å": {"Si81–N112": 1.94, "O57–H113": 2.52, "N112–H113": 1.03, "Si81–O57": 1.73}}, {"state": "saddle 2", "is": "a saddle", "energy_eV": 0.97, "lengths_Å": {"Si81–N112": 1.81, "O57–H113": 1.52, "N112–H113": 1.09, "Si81–O57": 2.43}, "angles_deg": {"H113–N112–Si81": 94, "O57–Si81–N112": 68, "N112–H113–O57": 136, "Si81–O57–H113": 62}, "imaginary_wavenumber_per_cm": 277, "stiff_vibrations_per_cm": [1550, 1616, 2458, 3367, 3528], "bonded_neighbours_Å": {"O57": "Si53 1.58", "Si81": "O78 1.59, O85 1.60, F111 1.61, N112 1.81", "N112": "H114 1.02, H115 1.02, H113 1.09, Si81 1.81", "H113": "N112 1.09"}, "bader_charges_e": {"O57": -1.53, "Si81": 3.23, "N112": -1.55, "H113": 0.58, "sum over the atoms from the gas": 0.03}, "gap_eV": {"r²SCAN+rVV10": 5.44, "HSE06-D3(BJ)": 6.33}, "dipole_e_Å": 0.5}, {"state": "the path's end", "is": "a minimum", "energy_eV": 0.25, "lengths_Å": {"Si81–N112": 1.7, "O57–H113": 0.99, "N112–H113": 1.79, "Si81–O57": 3.06}, "stiff_vibrations_per_cm": [1566, 3224, 3496, 3603], "bonded_neighbours_Å": {"O57": "H113 0.99, Si53 1.61", "Si81": "F111 1.59, O78 1.60, O85 1.60, N112 1.70", "N112": "H114 1.01, H115 1.01, Si81 1.70", "H113": "O57 0.99"}, "bader_charges_e": {"O57": -1.52, "Si81": 3.23, "N112": -1.66, "H113": 0.68, "sum over the atoms from the gas": -0.03}, "gap_eV": {"r²SCAN+rVV10": 6.06, "HSE06-D3(BJ)": 6.91}, "dipole_e_Å": 0.33}]}, "structures": {"about": "Positions in Å of the reacting groups and the atoms that hold them, with the vacuum along +z. The minima and saddles are r²SCAN+rVV10's. The slab is periodic in its plane, so two bonded atoms may be printed a cell apart.", "the path's start": "Si53 6.26 9.95 11.28; O57 5.27 11.17 11.65; O78 3.70 13.12 12.42; Si81 5.06 12.33 12.75; O85 6.31 13.34 12.83; F111 4.91 11.68 14.18; N112 2.42 8.46 15.19; H113 3.43 8.47 15.10; H114 2.12 9.43 15.18; H115 2.20 8.08 16.10", "saddle 1": "Si53 6.31 9.96 11.35; O57 5.41 11.20 11.85; O78 3.71 13.06 12.52; Si81 5.11 12.36 12.95; O85 6.30 13.45 12.78; F111 5.26 12.29 14.54; N112 3.81 10.40 14.13; H113 4.58 10.03 14.69; H114 3.19 10.90 14.75; H115 3.30 9.59 13.80", "saddle 2": "Si53 6.18 9.99 11.25; O57 5.11 11.06 11.68; O78 3.60 13.26 12.42; Si81 4.86 12.85 13.30; O85 6.34 13.26 12.87; F111 4.64 13.72 14.64; N112 4.54 11.23 14.03; H113 4.66 10.69 13.09; H114 5.19 10.87 14.73; H115 3.58 11.15 14.38", "the path's end": "Si53 6.24 9.85 11.25; O57 5.06 10.90 11.53; O78 3.61 13.39 12.41; Si81 4.79 13.24 13.49; O85 6.26 13.48 12.91; F111 4.50 14.37 14.58; N112 4.67 11.67 14.14; H113 4.83 10.99 12.49; H114 5.43 11.28 14.69; H115 3.77 11.35 14.47"}, "notes_on_the_results": {"doubts": ["The path's start lies 0.66 eV above the adsorbed complex. No path up to it was converged, so a higher saddle may lie there."]}, "run_times": ["search for the lowest product with the learned potential PET-MAD and D3(BJ) (115 atoms): 569 s on 16 vCPUs (AMD EPYC).", "search for the step's paths with the learned potential PET-MAD and D3(BJ) (115 atoms): 4,861 s on 16 vCPUs (AMD EPYC).", "starts for a second search with the learned potential PET-MAD and D3(BJ) (115 atoms): 597 s on 8 vCPUs (AMD EPYC).", "searches for saddles and their ends with a learned potential, and not DFT (115 atoms): 197 s on one shared H100.", "single points on a second search's paths with the learned potential PET-MAD and D3(BJ) (115 atoms): 140 s on 4 vCPUs (AMD EPYC).", "first guesses at the step's saddles with the learned potential PET-MAD and D3(BJ) (115 atoms): 461 s on 16 vCPUs (AMD EPYC).", "relaxations with a learned potential, and not DFT (115 atoms): 27 s on one shared H100.", "checks of the proposed structures with the learned potential PET-MAD and D3(BJ) (115 atoms): 56 s on 8 vCPUs (AMD EPYC).", "single points of a molecule or a capped cluster in HSE06-D3(BJ), ωB97M-V, r²SCAN+rVV10, in a triple-zeta basis, in PySCF, 6 runs (4 to 15 atoms): 16 to 101 s each on 8 vCPUs (AMD EPYC, Intel Xeon).", "CCSD(T) of a molecule or a capped cluster in a triple-zeta basis, with MP2 in a quadruple-zeta one, in PySCF, 2 runs (4 to 11 atoms): 10 to 103 s each on 8 vCPUs (AMD EPYC, Intel Xeon).", "CCSD(T) of a molecule or a capped cluster in a triple-zeta basis, with MP2 in a quadruple-zeta one, in PySCF, 4 runs (15 atoms): 206 to 258 s each on 16 vCPUs (AMD EPYC, Intel Xeon)."]}